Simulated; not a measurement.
{"material": "amorphous SiO₂/largely crystalline HfO₂ with an oxide layer of 50% Ca and 50% Na", "family": "dipole layers between amorphous silica and largely crystalline hafnia", "design": {"dopant": "Na", "codopant": "Ca", "share": 50}, "added_cations_1e14_per_cm2": {"Ca": 3.63, "Na": 3.63}, "method": "Learned potentials made this structure. NEP89 quenched the two films, and PET-MAD relaxed them, and then, with every mass set to 25 u, melted the middle of the stack at 5000 K, held it at 3200 K for 4.5 ps, cooled it to 1400 K in 9 ps and then to 100 K, and relaxed it. r²SCAN at 500 eV (PAW, Γ point, dipole correction) then relaxed it for up to 12 steps, towards 0.12 eV/Å. Atoms tagged 0 stayed where the potentials put them, and those tagged 2 moved as one body. The undoped stacks' and crystalline oxides' values were calculated beforehand in the DFT code, with the same PAW files. A threshold shift is the vacuum step of a blank, which is the same stack with a layer of HfO₂, less this stack's.", "check_against_measurements": "This method missed its check: for six elements, differences between mean shifts were 0.32 V off, where 0.25 was allowed and predicting no change gives 0.44. That supports a large change's direction, and not its size. The other quantities are unchecked. No measured shift was compared for Ca. No measured shift was compared for Na.", "limits": "There is no silicon channel, gate metal or fixed charge, and the layer was put at the interface by hand. The potentials have no explicit long-range electrostatics. PET-MAD's energies favour large dipoles more than r²SCAN's do, so it probably exaggerates differences between layers. The slab's free faces can set its gap. The melt's height is fixed by an assumed volume for each oxide, which the added thickness mostly repeats.", "note": "This is one small glass. Its step scatters from glass to glass by 0.6 to 1.2 V, depending on the layer, so only the mean of many is a prediction. A state's shares are as the DFT code divides it among the atoms, and another division would give other shares.", "zero_of_the_shifts": "The blank only adds HfO₂ to HfO₂, which should shift nothing, yet its vacuum step lies 0.26 ± 0.05 V from that of the stack with no layer, for an unknown cause. So the zero of these shifts is unsure by about that much, and those from the blank were mostly more negative than the measured ones.", "threshold_shift_of_all_cells_V": {"mean": -1.185, "standard_error": 0.087, "cells": 128, "mean_from_the_stack_with_no_layer": -0.92}, "r2SCAN": {"vacuum_step_hafnia_less_silica_eV": 1.158, "slab_gap_eV": 3.174, "highest_filled_state_shares": {"O": 0.95, "Si": 0.0, "Hf": 0.05, "Na": 0.0, "Ca": 0.0}, "lowest_empty_state_shares": {"O": 0.65, "Si": 0.32, "Hf": 0.0, "Na": 0.03, "Ca": 0.0}, "threshold_shift_V": -2.576, "largest_force_left_eV_per_angstrom": 0.069, "dopants": {"Ca": {"effective_coordination_number": 5.1, "oxygen_bond_angstrom": 2.346, "share_of_its_oxygens_on_Si": 0.56, "share_of_its_oxygens_on_Hf": 0.5}, "Na": {"effective_coordination_number": 3.58, "oxygen_bond_angstrom": 2.385, "share_of_its_oxygens_on_Si": 0.85, "share_of_its_oxygens_on_Hf": 0.23}}, "Si_O_Si_bridges": 43, "oxygens_on_one_Si": 10, "O_O_bonds": 0}, "structure_from_the_learned_potentials": {"cell_angstrom": [10.5, 10.5, 29.0], "elements": "O O O O O O Si O O O O O Si Si O O Si O O Si O O Si Si O O O Si O Si Si O O O O O Si O O O Si O O Si Si Si O Si Si Si Si Si O O Si Si O O O O O Si O O Si O O O O O O O Hf O Hf Hf O Hf Hf Hf O Hf O O O O O O O Hf Hf O Hf Hf O O O O Hf O O O Hf O O O O Hf O O O O O Hf O O O Hf Hf Hf O Hf O O O Hf Hf O O O O O O O O O O Hf Hf O O O Hf O O O O Na Ca Ca Na O O Na Ca Na Ca O", "tags": "11011101000011110100001111110101011001101010001011111001111110011000000121112121222212212121211121221121211211122111211112222122112212222121112211111111111111", "positions_angstrom": [[9.104, 2.566, 11.779], [4.175, 1.122, 13.035], [5.738, 10.232, 6.588], [6.22, 7.536, 13.783], [3.702, 6.829, 14.631], [4.633, 1.902, 10.514], [6.43, 6.566, 7.816], [2.419, 4.655, 13.799], [1.25, 0.537, 7.701], [0.655, 1.933, 5.581], [3.642, 8.702, 7.026], [6.142, 5.999, 9.338], [5.92, 4.724, 12.363], [5.166, 6.856, 10.36], [10.053, 1.285, 9.362], [4.509, 9.063, 12.814], [0.728, 7.141, 8.217], [2.211, 1.902, 9.734], [9.621, 7.134, 5.67], [8.644, 1.46, 8.555], [10.139, 5.967, 7.974], [3.02, 0.403, 5.908], [5.16, 7.435, 15.063], [10.172, 1.979, 12.883], [7.279, 9.644, 12.669], [9.665, 1.983, 14.389], [9.292, 7.017, 11.557], [3.122, 5.354, 15.096], [0.461, 9.756, 5.475], [6.079, 8.657, 12.578], [0.999, 1.764, 8.738], [4.96, 5.821, 11.587], [2.16, 6.698, 7.565], [0.841, 7.322, 9.793], [7.017, 4.18, 11.212], [4.944, 6.432, 7.102], [1.363, 0.512, 6.084], [7.746, 2.39, 9.534], [2.168, 10.113, 13.565], [7.773, 0.113, 8.329], [3.516, 0.943, 9.881], [8.379, 9.39, 6.159], [1.097, 5.649, 11.742], [7.14, 9.61, 7.216], [4.124, 10.233, 6.965], [3.674, 7.267, 7.737], [6.668, 1.72, 11.992], [10.28, 2.947, 6.565], [0.376, 7.07, 11.354], [0.634, 9.566, 13.188], [3.444, 10.212, 12.586], [7.658, 2.682, 11.142], [4.207, 4.262, 15.557], [0.056, 8.493, 7.622], [9.87, 8.713, 6.169], [5.085, 2.047, 12.06], [10.46, 0.395, 12.431], [0.968, 8.411, 12.075], [6.772, 4.967, 13.667], [10.274, 9.004, 14.383], [0.94, 2.996, 12.624], [9.252, 5.818, 6.618], [8.962, 2.128, 7.103], [6.014, 8.066, 11.013], [1.006, 4.614, 13.01], [9.746, 4.379, 5.974], [3.961, 7.389, 9.332], [6.796, 8.162, 7.879], [7.65, 5.815, 7.024], [4.055, 0.388, 8.459], [0.745, 3.134, 7.881], [3.138, 10.311, 10.978], [5.259, 6.768, 21.994], [8.704, 4.295, 19.485], [5.3, 10.289, 17.104], [8.83, 5.815, 18.08], [5.258, 2.884, 23.468], [7.082, 8.514, 19.398], [3.508, 4.18, 23.098], [1.652, 0.539, 18.22], [1.759, 2.884, 23.47], [7.01, 9.431, 23.095], [0.009, 0.401, 21.709], [7.008, 2.93, 21.513], [8.803, 9.601, 19.658], [5.261, 8.136, 23.466], [5.258, 0.076, 23.52], [5.099, 8.903, 15.727], [3.506, 2.929, 21.513], [1.834, 5.721, 18.256], [3.508, 9.43, 23.095], [10.494, 1.873, 17.814], [7.006, 4.18, 23.098], [10.47, 3.204, 19.39], [5.29, 9.532, 19.182], [1.71, 4.232, 19.702], [3.508, 0.402, 21.706], [7.275, 9.877, 17.598], [8.756, 6.766, 21.996], [0.012, 8.18, 21.509], [1.734, 9.565, 19.668], [8.793, 1.73, 19.881], [0.009, 9.428, 23.097], [1.725, 1.711, 19.883], [3.51, 5.652, 21.709], [0.094, 4.579, 17.875], [5.228, 2.139, 19.723], [1.758, 6.766, 21.993], [6.398, 4.482, 18.167], [0.014, 7.072, 17.856], [7.662, 2.104, 17.601], [8.759, 8.135, 23.467], [8.758, 0.077, 23.525], [7.086, 2.987, 19.279], [2.805, 2.146, 17.567], [3.431, 7.224, 17.873], [0.009, 2.928, 21.516], [8.857, 0.542, 18.179], [0.003, 8.397, 19.396], [3.381, 3.006, 19.305], [0.034, 9.827, 17.735], [5.26, 1.517, 21.995], [3.51, 8.179, 21.511], [1.758, 5.326, 23.521], [5.258, 5.326, 23.522], [5.251, 6.117, 18.041], [1.758, 1.516, 21.997], [8.76, 2.885, 23.47], [7.158, 7.104, 18.034], [3.75, 4.762, 18.441], [8.755, 5.326, 23.524], [7.007, 5.652, 21.708], [1.736, 7.037, 19.859], [7.012, 8.18, 21.51], [1.758, 8.134, 23.464], [7.011, 0.404, 21.708], [1.759, 0.075, 23.523], [3.489, 8.541, 19.368], [0.007, 4.18, 23.1], [5.325, 1.409, 16.077], [5.249, 7.067, 19.864], [8.85, 7.062, 19.896], [8.76, 1.517, 21.999], [0.006, 5.652, 21.71], [10.274, 5.012, 13.942], [1.948, 5.581, 16.194], [4.866, 3.51, 12.652], [8.448, 5.565, 10.13], [6.464, 3.968, 15.838], [8.502, 6.38, 14.089], [1.077, 8.039, 15.982], [5.738, 6.352, 16.092], [8.475, 5.211, 16.206], [8.74, 9.301, 11.077], [10.136, 3.716, 15.824], [8.403, 10.494, 14.395], [3.501, 2.215, 15.302], [3.291, 9.978, 17.663]]}, "structure_after_r2SCAN": {"cell_angstrom": [10.5, 10.5, 29.0], "elements": "O O O O O O Si O O O O O Si Si O O Si O O Si O O Si Si O O O Si O Si Si O O O O O Si O O O Si O O Si Si Si O Si Si Si Si Si O O Si Si O O O O O Si O O Si O O O O O O O Hf O Hf Hf O Hf Hf Hf O Hf O O O O O O O Hf Hf O Hf Hf O O O O Hf O O O Hf O O O O Hf O O O O O Hf O O O Hf Hf Hf O Hf O O O Hf Hf O O O O O O O O O O Hf Hf O O O Hf O O O O Na Ca Ca Na O O Na Ca Na Ca O", "tags": "11011101000011110100001111110101011001101010001011111001111110011000000121112121222212212121211121221121211211122111211112222122112212222121112211111111111111", "positions_angstrom": [[9.164, 2.63, 11.787], [4.069, 1.369, 12.981], [5.738, 10.232, 6.588], [6.555, 7.906, 13.557], [4.021, 7.261, 14.251], [4.641, 2.031, 10.478], [6.43, 6.566, 7.816], [2.528, 4.941, 13.87], [1.25, 0.537, 7.701], [0.655, 1.933, 5.581], [3.642, 8.702, 7.026], [6.142, 5.999, 9.338], [6.029, 4.882, 12.368], [5.219, 6.945, 10.337], [10.06, 1.248, 9.354], [4.891, 9.478, 12.631], [0.728, 7.141, 8.217], [2.224, 1.936, 9.704], [9.621, 7.134, 5.67], [8.644, 1.46, 8.555], [10.139, 5.967, 7.974], [3.02, 0.403, 5.908], [5.428, 7.92, 14.792], [10.297, 2.186, 12.913], [7.646, 9.87, 12.231], [9.768, 2.174, 14.405], [9.357, 7.086, 11.552], [3.35, 5.912, 14.943], [0.461, 9.756, 5.475], [6.399, 8.94, 12.282], [0.999, 1.764, 8.738], [5.054, 5.978, 11.609], [2.16, 6.698, 7.565], [0.865, 7.359, 9.767], [7.07, 4.244, 11.206], [4.944, 6.432, 7.102], [1.363, 0.512, 6.084], [7.786, 2.4, 9.559], [2.352, 9.995, 13.531], [7.773, 0.113, 8.329], [3.552, 1.012, 9.871], [8.379, 9.39, 6.159], [1.263, 5.882, 11.802], [7.14, 9.61, 7.216], [4.124, 10.233, 6.965], [3.674, 7.267, 7.737], [6.647, 1.838, 12.014], [10.28, 2.947, 6.565], [0.428, 7.198, 11.341], [0.759, 9.723, 13.119], [3.582, 10.354, 12.557], [7.702, 2.736, 11.172], [4.435, 4.855, 15.453], [0.056, 8.493, 7.622], [9.87, 8.713, 6.169], [5.077, 2.225, 12.036], [10.739, 0.648, 12.446], [0.909, 8.667, 11.877], [6.922, 5.218, 13.61], [10.354, 9.155, 14.273], [1.034, 3.242, 12.625], [9.252, 5.818, 6.618], [8.962, 2.128, 7.103], [6.107, 8.198, 10.816], [1.12, 4.842, 13.064], [9.746, 4.379, 5.974], [3.961, 7.389, 9.332], [6.796, 8.162, 7.879], [7.65, 5.815, 7.024], [4.055, 0.388, 8.459], [0.745, 3.134, 7.881], [3.178, 10.392, 10.967], [5.546, 7.608, 21.785], [9.008, 5.076, 19.298], [5.556, 10.868, 16.758], [9.121, 6.562, 17.885], [5.545, 3.724, 23.258], [7.361, 9.273, 19.171], [3.796, 5.02, 22.888], [1.948, 1.297, 18.006], [2.046, 3.725, 23.261], [7.297, 10.272, 22.886], [0.296, 1.242, 21.5], [7.296, 3.771, 21.304], [9.058, 10.393, 19.402], [5.548, 8.977, 23.256], [5.546, 0.917, 23.31], [5.38, 9.434, 15.376], [3.794, 3.77, 21.304], [2.101, 6.483, 18.059], [3.796, 10.271, 22.886], [10.788, 2.606, 17.593], [7.294, 5.021, 22.888], [10.772, 3.972, 19.183], [5.58, 10.299, 18.852], [1.985, 5.021, 19.497], [3.796, 1.243, 21.496], [7.572, 10.644, 17.246], [9.044, 7.607, 21.786], [0.299, 9.021, 21.3], [2.033, 10.367, 19.453], [9.082, 2.498, 19.645], [0.296, 10.268, 22.887], [2.006, 2.508, 19.664], [3.797, 6.493, 21.499], [0.369, 5.3, 17.627], [5.525, 2.923, 19.544], [2.046, 7.607, 21.784], [6.63, 5.232, 18.09], [0.306, 7.814, 17.675], [8.017, 2.962, 17.339], [9.046, 8.976, 23.257], [9.046, 0.918, 23.315], [7.391, 3.75, 19.118], [3.12, 2.888, 17.384], [3.732, 7.998, 17.674], [0.297, 3.768, 21.306], [9.129, 1.288, 17.921], [0.285, 9.18, 19.183], [3.674, 3.781, 19.11], [0.319, 10.575, 17.518], [5.547, 2.358, 21.786], [3.797, 9.02, 21.302], [2.046, 6.166, 23.311], [5.546, 6.167, 23.313], [5.522, 6.872, 17.871], [2.046, 2.357, 21.788], [9.047, 3.726, 23.261], [7.429, 7.867, 17.801], [4.017, 5.529, 18.243], [9.042, 6.166, 23.314], [7.294, 6.493, 21.498], [2.03, 7.844, 19.64], [7.3, 9.021, 21.301], [2.046, 8.975, 23.255], [7.298, 1.245, 21.498], [2.047, 0.916, 23.314], [3.775, 9.318, 19.153], [0.295, 5.021, 22.89], [5.58, 2.016, 15.795], [5.545, 7.889, 19.661], [9.12, 7.871, 19.673], [9.048, 2.358, 21.789], [0.294, 6.493, 21.5], [10.349, 5.212, 13.931], [2.274, 6.438, 16.008], [4.933, 3.692, 12.656], [8.465, 5.666, 10.167], [6.633, 4.468, 15.837], [8.691, 6.744, 13.986], [1.462, 8.731, 15.87], [5.968, 6.921, 15.909], [8.635, 5.828, 16.104], [9.322, 9.633, 10.898], [9.998, 4.033, 15.859], [8.461, 10.617, 14.357], [3.693, 2.872, 15.123], [3.539, 10.699, 17.348]]}, "run_times": ["melt and quench of 2 cells with the learned potential PET-MAD, 64 runs (158 atoms): 2,185 to 5,118 s each on 4 vCPUs (AMD EPYC, Intel Xeon).", "r²SCAN relaxation, 128 runs (158 atoms): 114 to 1,376 s each on 16 vCPUs (AMD EPYC, Intel Xeon).", "HSE06 single point, 4 runs (158 atoms): 381 to 628 s each on 16 vCPUs (AMD EPYC)."]}